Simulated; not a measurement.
{"formula": "La4Mg5", "space_group": "I4/mmm", "property": "magnetic moments under pressure", "method": {"name": "r²SCAN, from cells of slightly less and more volume with the shape and atoms relaxed, at 0 K", "program": "dft", "known_error": "In our tests of r²SCAN on three strongly magnetic metals, the net moment's fall with pressure was within 12% of the measured one in two of them, but three times too small in YFe₂, and in 29 crystals whose d ln m/d ln V was 1 or more, another meta-GGA found no magnetic order in half, and typically differed by a factor of two in the rest."}, "caution": "Some of these results are doubtful; see the notes after them.", "values": {"log_moment_slope_with_log_volume": null, "hydrostatic_bulk_modulus_GPa": 28.7}, "structure": {"cell": {"a": 10.242, "c": 5.215}, "sites": [["La", "8i", 0.3234, 0, 0], ["Mg", "2a", 0, 0, 0], ["Mg", "8h", 0.3461, 0.3461, 0]], "relaxed_in": "r²SCAN", "starting_structure": "a calculated one from the Alexandria database"}, "ground_state": {"method": "r²SCAN", "program": "dft", "energy_above_hull_meV_per_atom": 95, "magnetic_order": "antiferromagnetic", "kind_of_order_is_decided_in_this_method": false}, "notes_on_the_results": {"notes": ["With 2% less and more volume (steps of 0.02 in ln V), and the shape and atoms relaxed, in the same magnetic order, the pressure changes by +0.58 and −0.57 GPa, which is a bulk modulus of 28.7 GPa. Each 1% of volume changes a by 0.31% and c by 0.38%.", "The integral of the spin density's size, which is 0.16 μB per atom, changes by −9.44% when squeezed and by +6.77% when stretched, but some spins turn over, so no slope is given.", "Its elastic constants didn't settle whether the structure is mechanically stable, and these results are for it with its symmetry kept.", "The remaining notes are on the crystal's structure and ground state.", "The magnetic order is undecided, since the lowest states are too close to rank with confidence. DFT often gives a metal weak moments that the real one lacks, so this one's may not be real."]}, "run_times": {"this_property": ["r²SCAN relaxation in a fixed cell, 5 runs (18 atoms, 160 k-points, spin-polarised): from 22 s (1 step) to 1.8 min (3 steps) on 16 vCPUs, summing to 5.6 min."]}}